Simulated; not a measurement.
{"formula": "Mg4Ni2In3", "space_group": "C2/m", "property": "plasma frequency and Fermi velocity", "method": {"name": "r²SCAN", "program": "The DFT code and BoltzTraP2 26.3.1", "known_error": "In our tests on 28 metals, its plasma frequencies missed the measured ones by 13% in the median and were mostly too high, most of all in the magnets Fe and FeSn, at 1.7 and 2.6 times the measured."}, "notes": ["BoltzTraP2 interpolated the bands from 2482 irreducible k-points. The sums over the Fermi surface are at 300 K, without spin–orbit coupling. The plasma frequency is Drude's, unscreened. All electrons are taken to have one mean free path λ, which isn't calculated. Correlations that make electrons heavier are left out."], "values": {"plasma_frequency_eV": 4.8, "rms_fermi_velocity_1e5_m_per_s": 7.56, "resistivity_times_mean_free_path_1e-16_ohm_m2": 17.0, "lowest_plasma_frequency_eV": 3.86, "highest_plasma_frequency_eV": 5.42, "resistivity_times_mean_free_path_along_best_axis_1e-16_ohm_m2": 13.9, "resistivity_times_mean_free_path_along_worst_axis_1e-16_ohm_m2": 24.1}, "structure": {"cell": {"a": 13.8, "b": 4.384, "c": 5.723, "beta": 97.47}, "sites": [["Mg", "4i", 0.217, 0, 0.1685], ["Mg", "4i", 0.4167, 0, 0.6485], ["Ni", "4i", 0.4054, 0, 0.1076], ["In", "2a", 0, 0, 0], ["In", "4i", 0.145, 0, 0.6603]], "relaxed_in": "r²SCAN", "starting_structure": "a calculated one from the Alexandria database"}, "ground_state": {"method": "r²SCAN", "program": "dft", "energy_above_hull_meV_per_atom": 25, "magnetic_order": "none"}, "notes_on_the_results": {"notes": ["The plasma frequency is 5.42 eV along b, 4.98 at 30° from [101] and 3.86 at 15° from [10−1], with a root mean square of 4.80. On their own k-mesh, these sums have 0.29 states per eV and atom at the Fermi level.", "The resistivity times λ is 13.9 × 10⁻¹⁶ Ω m² along b, 15.8 at 29° from [101] and 24.1 at 16° from [10−1], with a harmonic mean of 17.0."]}, "run_times": {"this_property": ["r²SCAN single point with band energies, 8 runs (9 atoms, 270 k-points): from 10 s (bands at 137 k-points) to 28 s (bands at 1,241 k-points) on 16 vCPUs (AMD EPYC), summing to 2.2 min.", "BoltzTraP2, band interpolation and Boltzmann transport, 4 runs (9 atoms): from 8 s (6 bands, 137 irreducible k-points) to 33 s (7 bands, 2,482 irreducible k-points) on 4 vCPUs (AMD EPYC), summing to 66 s.", "Together these used 40 vCPU-minutes."]}}